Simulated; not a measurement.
{"formula": "K3NaU2Te6", "space_group": "C2/m", "property": "relaxed structure and formation energy", "method": {"name": "r²SCAN+rVV10", "program": "dft", "known_error": "On compounds of Pa to Cm in our tests, with or without rVV10, it missed over 50 measured formation enthalpies by 0.07 to 0.08 eV per atom and 147 volumes by 2.2% on average. Its competing phases and elements may have used any of our builds. Put on one zero, their energies agreed within 0.13 meV per atom in nine of ten, but about one magnetic run in fifty ended in another state."}, "notes": ["A learned potential took the relaxation's first steps, and DFT finished it. No distortion of lower symmetry was looked for, except any that an order of spins or orbitals brings, so the crystal may be unstable against one.", "The values with spin–orbit coupling rest on a further run, with no atom moved and the spins started along c. All the others leave it out. With Pa to Cm we haven't tested the coupling's effect on the formation energy against measurement, and it can differ much between functionals and between programs.", "The hull is built from a list of measured and predicted phases of these elements, in the same method. Most of those were relaxed by a learned potential and then loosely by DFT, which in a few left the potential's cell as it was.", "In our tests the cohesive energies of Th to Cm missed by up to 1 eV per atom.", "A label such as K1 counts that element's sites, in the structure's order.", "The formation energy is relative to bcc K, bcc Na, α-U and trigonal Te.", "Our list of phases has no other structure of this formula, so none was compared.", "A partly filled 5f shell has several states in r²SCAN, and a calculation can end in one that is up to 0.1 eV per atom above the lowest, with another gap and another ranking of the magnetic orders. In our tests, r²SCAN's volumes for metals with moments on uranium ran from 4% too small to 7% too large.", "The moments on uranium are the spins alone, without the orbital moment, which opposes the spin and is usually as large or larger. The real moments on uranium, and their order, may be quite different, and in many such metals they vanish.", "Uranium has no stable isotope, so this crystal is radioactive.", "Its two gaps alone don't show whether spin–orbit coupling has inverted the bands.", "r²SCAN+rVV10 can give a metal moments that are too large, or that the real one lacks, and can choose the wrong order."], "caution": "Some of these results are doubtful; see the notes after them.", "structure": {"cell": {"a": 7.861, "b": 13.603, "c": 8.481, "beta": 107.91}, "sites": [["K", "2a", 0, 0, 0], ["K", "4g", 0, 0.3414, 0], ["Na", "2d", 0, 0.5, 0.5], ["U", "4h", 0, 0.1675, 0.5], ["Te", "4i", 0.2193, 0, 0.7103], ["Te", "8j", 0.2478, 0.3238, 0.7143]], "relaxed_in": "r²SCAN+rVV10", "before_relaxation": {"source": "a calculated one from the Alexandria database", "space_group": "C2/m", "cell": {"a": 7.939, "b": 13.75, "c": 8.573, "beta": 107.98}, "sites": [["K", "2a", 0, 0, 0], ["K", "4g", 0, 0.3408, 0], ["Na", "2d", 0, 0.5, 0.5], ["U", "4h", 0, 0.1675, 0.5], ["Te", "4i", 0.2157, 0, 0.7069], ["Te", "8j", 0.2474, 0.3228, 0.7095]]}}, "values": {"formation_energy_eV_per_atom": -1.212, "energy_above_hull_meV_per_atom": 0, "cohesive_energy_eV_per_atom": 3.79, "band_gap_eV": 0.0, "states_at_fermi_level_per_eV_per_atom": 0.19, "unenhanced_sommerfeld_coefficient_mJ_per_K2_per_mol_of_atoms": 0.45, "density_g_per_cm3": 5.32, "volume_Å3_per_atom": 35.95, "magnetic_order": "ferromagnetic", "kind_of_order_is_decided_in_this_method": false, "net_moment_μB_per_formula_unit": 4.0, "formation_energy_with_spin_orbit_eV_per_atom": -1.213, "band_gap_with_spin_orbit_eV": 0.08, "dimensions_of_bonding": 3, "is_polar": false, "nearest_neighbours_Å": {"U–Te": 3.07, "Na–Te": 3.24, "K–Te": 3.41}, "neighbours": {"K1": "6 Te (2 at 3.41 and 4 at 3.55 Å) [KTe₆ octahedron, angles 79 to 101°]", "K2": "6 Te (2 at 3.45, 2 at 3.50 and 2 at 3.55 Å) [KTe₆ octahedron, angles 78 to 104°]", "Na": "6 Te (2 at 3.24 and 4 at 3.27 Å) [NaTe₆ octahedron, angles 85 to 95°]", "U": "6 Te (4 at 3.07 and 2 at 3.08 Å) [UTe₆ octahedron, angles 84 to 92°]", "Te1": "2 U at 3.07 Å, 1 Na at 3.24 Å and 3 K (1 at 3.41 and 2 at 3.50 Å)", "Te2": "2 U at 3.07 and 3.08 Å, 1 Na at 3.27 Å and 3 K (1 at 3.45 and 2 at 3.55 Å)"}, "lowest_mixture_of_other_formulas": [{"formula": "K2UTe3", "space_group": "C2/m", "share_of_atoms": 0.75, "formation_energy_eV_per_atom": -1.228, "structure_is_from": "the Materials Project"}, {"formula": "Na2UTe3", "space_group": "C2/m", "share_of_atoms": 0.25, "formation_energy_eV_per_atom": -1.124, "structure_is_by_analogy": true}], "energy_above_that_mixture_meV_per_atom": -10}, "notes_on_the_results": {"notes": ["The states at the Fermi level are averaged over about 0.1 eV. Its bands overlap so little that this average may be what gives it most of them, so they and the Sommerfeld coefficient are only rough.", "Through its 6 Te, Na shares edges with 6 U. Through its 6 Te, U shares edges with 3 Na and 3 U. That count leaves out K.", "The relaxed crystal is itself among the listed phases, one from Alexandria.", "The magnetic order is undecided, since an order that lay near or below parallel spins in rougher runs has no final run on this structure.", "The gap depends on the magnetic order: on the k-points of the final runs in r²SCAN+rVV10, an order with opposed spins at +11.5 meV per U has a gap of about 0.4 eV, where the given order has none.", "Any gap is under 0.05 eV, as the valence and conduction bands touch or nearly do. DFT can miss strong correlation in the 5f bands of uranium, so the real states at the Fermi level may be quite different.", "Its bands, in r²SCAN+rVV10, touch or overlap only slightly, and that functional can close a real gap."]}, "run_times": {"relaxation_and_ground_state": ["The learned potential PET-OMat, first guess at the structure, which DFT may not use (12 atoms): 9 s on 4 vCPUs (AMD EPYC).", "r²SCAN+rVV10 single point (12 atoms, 3×3×3 k-mesh, spin-polarised): 16 min on 4 vCPUs (Intel Xeon).", "r²SCAN+rVV10 single point, 7 runs (spin-polarised): from 21 s (12 atoms, 5×5×5 k-mesh, light settings) to 98 s (24 atoms, 54 k-points, light settings) on 16 vCPUs, summing to 6.0 min.", "r²SCAN+rVV10 relaxation, 8 runs (spin-polarised): from 2.1 min (12 atoms, 192 k-points, 2 steps) to 30 min (24 atoms, 120 k-points, 2 steps) on 16 vCPUs, summing to 61 min.", "r²SCAN+rVV10 relaxation (24 atoms, 48 k-points, spin-polarised, 6 steps): 42 min on 32 vCPUs (Intel Xeon).", "r²SCAN+rVV10 single point, 13 runs: from 7 s (12 atoms, 5×5×5 k-mesh, light settings) to 1.9 min (24 atoms, 72 k-points, spin-polarised, light settings) on 16 vCPUs, summing to 10 min.", "r²SCAN+rVV10 relaxation, with its SCF unconverged (24 atoms, 48 k-points, spin-polarised): 8.2 min on 16 vCPUs (AMD EPYC).", "r²SCAN+rVV10 single point with band energies, 3 runs (12 atoms, 245 k-points, spin-polarised): from 67 s (bands at 52 k-points) to 2.3 min (bands at 349 k-points) on 16 vCPUs (AMD EPYC), summing to 4.8 min.", "r²SCAN+rVV10 single point with density of states (12 atoms, 48 k-points, 384-point k-mesh for the density of states, spin-polarised): 3.8 min on 16 vCPUs (AMD EPYC).", "r²SCAN+rVV10+SOC single point with density of states (12 atoms, 48 k-points, 384-point k-mesh for the density of states): 12 min on 16 vCPUs (AMD EPYC).", "r²SCAN+rVV10+SOC single point with band energies, 2 runs (12 atoms, 48 k-points): 41 s (with a search for the band edges over many further k-points) and 59 s (bands at 18 k-points) on 16 vCPUs (AMD EPYC).", "Together these used 52 vCPU-hours."]}}